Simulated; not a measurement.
{"formula": "ScI3", "space_group": "R-3", "property": "Bader charges", "method": {"name": "r²SCAN+rVV10, with Bader's analysis of the density", "program": "our DFT code", "known_error": "In our tests on over 100 crystals, our DFT code's and VASP's mean charges of an element differed by 0.01 e in the median, and by about 0.3 e at most, in perchlorates, where our DFT code's match a calculation with all the electrons."}, "notes": ["A Bader charge is not an oxidation state: in a salt it's usually smaller, and in an alloy it also counts how the atoms share the space.", "Our own script averages the atoms' charges, and gives any maximum of the density on a bond between two like atoms of a non-metal or metalloid to those atoms.", "The values leave out spin–orbit coupling.", "The remaining notes are on the crystal's structure and ground state.", "The gap of a halide in r²SCAN+rVV10 is typically 25 to 35% too narrow, by our tests.", "With spin–orbit coupling a gap in r²SCAN+rVV10 is usually too narrow, so it needn't be nearer the real one than the gap without."], "values": {"mean_charges_e": {"Sc": 1.8, "I": -0.6}, "mean_basin_volumes_Å3": {"Sc": 11.3, "I": 46.6}}, "structure": {"cell": {"a": 7.173, "c": 20.402}, "sites": [["Sc", "6c", 0, 0, 0.1664], ["I", "18f", 0.0007, 0.3459, 0.4182]], "relaxed_in": "r²SCAN+rVV10", "starting_structure": "a calculated one from the Materials Cloud three-dimensional crystals database, as copied in the data set Massive Atomic Diversity"}, "ground_state": {"method": "r²SCAN+rVV10", "program": "our DFT code", "energy_above_hull_meV_per_atom": 0, "magnetic_order": "none"}, "run_times": {"this_property": ["Our DFT code, r²SCAN+rVV10 single point with Bader charges (8 atoms, 162 k-points): 33 s on 4 vCPUs (AMD EPYC)."]}}